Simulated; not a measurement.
{"formula": "La2Y4Sb3N2", "space_group": "I4/mmm", "property": "orbital make-up of the electronic states", "method": {"name": "r²SCAN+rVV10, with Löwdin's projections of the states", "program": "our DFT code", "known_error": "In our tests on 61 crystals, our DFT code and VASP agreed within 0.05 eV on a centre and 1 point on a share nine times in ten, but another choice of orbitals often changes a share by 10 to 60% of itself, and typically moves a centre by 0.1 eV, or by 0.3 for an early metal's d and 0.7 for a metal's p."}, "notes": ["Our DFT code projects the states on free atoms' orbitals, made orthogonal by Löwdin's method, and our own script averages over energy, so counts and shares are approximate.", "A shell's centre is the mean energy of the middle 80% of its filled states, over all its element's atoms, and its marks are the means around their 10% and 90% points. Its count includes its share of the bonds, so a formally empty shell has one too.", "What a shell has below the lowest energy that is counted, as in the 2s bands of N, O and F, is left out, so its count can be short.", "Energies are from the Fermi level, and states are counted down to −12 eV, or −17 for Sb 5s. A shell may have gaps between its marks, so its centre is a mean and needn't be a level. Weight in a distant band can pull a mark far out, and the centre too.", "Densities of states are of both spins, and are converged to about 5%, except beside narrow peaks and in dips. Those at the Fermi level are averaged over about 0.1 eV, so beside a steep edge they take in its tail.", "The rest of the states lies in shells that aren't named, such as most elements' outer s, or in no orbital, as between the atoms. Most metals' empty p shells aren't projected on, so their neighbours' counts and shares take in part of that weight.", "The d shells of La and Y are wide enough to take in part of the neighbours' states, so their weight in the filled states and at the Fermi level can be too high.", "The f shell of La is empty in the free atom, so its count is mixed in from other states, and its weight in the filled states and at the Fermi level depends much on the projection.", "These states are calculated without spin–orbit coupling, which would split Sb 5p."], "structure": {"cell": {"a": 4.682, "c": 25.587}, "sites": [["La", "4e", 0, 0, 0.3082], ["Y", "8g", 0, 0.5, 0.081], ["Sb", "2a", 0, 0, 0], ["Sb", "4e", 0, 0, 0.1733], ["N", "4e", 0, 0, 0.4033]], "relaxed_in": "r²SCAN+rVV10", "starting_structure": "a calculated one from the Alexandria database"}, "values": {"filled_shells": {"La 5d": {"electrons_per_atom": 2.0, "centre_eV": -2.58, "lower_mark_eV": -6.5, "upper_mark_eV": -0.1}, "La 4f": {"electrons_per_atom": 0.2, "centre_eV": -2.3, "lower_mark_eV": -4.3, "upper_mark_eV": -0.3}, "Y 4d": {"electrons_per_atom": 1.8, "centre_eV": -2.91, "lower_mark_eV": -6.4, "upper_mark_eV": -0.3}, "Sb 5s": {"electrons_per_atom": 1.5, "centre_eV": -9.79, "lower_mark_eV": -10.3, "upper_mark_eV": -9.1}, "Sb 5p": {"electrons_per_atom": 3.8, "centre_eV": -2.98, "lower_mark_eV": -4.3, "upper_mark_eV": -2.1}, "N 2p": {"electrons_per_atom": 4.1, "centre_eV": -3.48, "lower_mark_eV": -4.6, "upper_mark_eV": -2.4}}, "states_at_the_fermi_level_per_eV_per_atom": 0.52, "mean_states_per_eV_per_atom_in_ranges_from_the_fermi_level": {"−1.5 to 0 eV": 0.19, "−0.3 to 0 eV": 0.57, "0 to 0.3 eV": 0.42, "0 to 1.5 eV": 0.7}, "shares_at_the_fermi_level_percent": {"La 5d": 44, "Y 4d": 42, "Sb 5p": 3, "La 4f": 3, "N 2p": 2, "the rest": 5}, "states_at_the_fermi_level_per_eV_per_atom_of_its_element": {"La 5d": 1.27, "La 4f": 0.085, "Y 4d": 0.6, "Sb 5s": 0.004, "Sb 5p": 0.061, "N 2p": 0.058}}, "ground_state": {"method": "r²SCAN+rVV10", "program": "our DFT code", "energy_above_hull_meV_per_atom": 85, "magnetic_order": "none"}, "notes_on_the_results": {"notes": ["Within 1.5 eV of the Fermi level the density of states, per eV and atom and averaged over about 0.1 eV, is highest (1.02) at the upper end of that range. Unaveraged, it is under 0.002, as in a gap or a very light band, from about −1.22 to −1.02 eV."]}, "run_times": {"this_property": ["Our DFT code, r²SCAN+rVV10 single point with density of states (11 atoms, 8×8×8 k-mesh, 14×14×14 k-mesh for the density of states): 44 s on 16 vCPUs (AMD EPYC)."]}}